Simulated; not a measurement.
{"formula": "Ba3Rh3Sn", "space_group": "Cmcm", "property": "Bader charges", "method": {"name": "r²SCAN, with Bader's analysis of the density", "program": "our DFT code", "known_error": "In our tests on over 100 crystals, our DFT code's and VASP's mean charges of an element differed by 0.01 e in the median, and by about 0.3 e at most, in perchlorates, where our DFT code's match a calculation with all the electrons."}, "notes": ["Sites are numbered by element in the order of the structure's list, and are given only where an element's atoms differ by 0.05 e or more.", "A Bader charge is not an oxidation state: in a salt it's usually smaller, and in an alloy it also counts how the atoms share the space.", "Our own script averages the atoms' charges, and gives any maximum of the density on a bond between two like atoms of a non-metal or metalloid to those atoms.", "Electrons between the atoms, as in an electride, count as an atom's unless the density has a maximum there.", "The values leave out spin–orbit coupling."], "values": {"mean_charges_e": {"Ba": 1.11, "Rh": -1.05, "Sn": -0.19}, "charges_of_unlike_sites_e": {"Rh1": -1.22, "Rh2": -0.96}, "mean_basin_volumes_Å3": {"Ba": 27.9, "Rh": 26.8, "Sn": 28.3}}, "structure": {"cell": {"a": 4.493, "b": 11.769, "c": 14.553}, "sites": [["Ba", "4c", 0, 0.0034, 0.25], ["Ba", "8f", 0, 0.278, 0.6098], ["Rh", "4c", 0, 0.3252, 0.25], ["Rh", "8f", 0, 0.4372, 0.0868], ["Sn", "4a", 0, 0, 0]], "relaxed_in": "r²SCAN", "starting_structure": "a calculated one from the Alexandria database"}, "ground_state": {"method": "r²SCAN", "program": "our DFT code", "energy_above_hull_meV_per_atom": 15, "magnetic_order": "none"}, "run_times": {"this_property": ["Our DFT code, r²SCAN single point with Bader charges (14 atoms, 288 k-points): 23 s on 16 vCPUs (AMD EPYC)."]}}